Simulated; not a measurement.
{"property": "XPS core-level shifts at a defect", "host": "orthorhombic Si₂N₂O", "formula": "Si2N2O", "space_group": "Cmc2_1", "defect": "F on a site of O next to a vacancy of O", "symbol": "F_O–v_O(-1)", "charge": -1, "series": ["Core-level shifts of F in orthorhombic Si₂N₂O", "Core-level shifts of the host's atoms around a guest on a site of O next to a vacancy of O in orthorhombic Si₂N₂O"], "method": "Every value is calculated by DFT, and not measured, in the plane-wave PAW program VASP 6.6.1. The cell has 160 sites, on a lattice from r²SCAN in our DFT code, with one mean-value k-point, a cutoff of 410 eV and the PAW files F, N, O and Si_GW. The start is the lowest state of this charge in an earlier search of many sites, shapes and spins, in r²SCAN and HSE06. Its relaxation is in the meta-GGA r²SCAN, as a closed shell. That state's bonds, charges and core levels are used to choose at most three atoms, within 5.5 Å of the defect. On that structure, r²SCAN, the screened hybrid HSE06 and the GGA PBEsol give each one's binding energy as the difference of two total energies (ΔSCF), without and with a whole core hole. Its electron leaves the cell, the valence electrons relax, and the atoms and the other core electrons are held. The hole has no spin, and there is no spin–orbit coupling. Such an energy holds a constant of the PAW file, so only its shift is given, from a reference in the same supercell. Our own code aligns each cell with the perfect one by its far atoms' core levels, and takes out the potential of a charged defect's images, as Kumagai and Oba's point charges (Phys. Rev. B 89, 195205) in the crystal's calculated static permittivity. Bader charges are from critic2, with the smooth valence density summed in the whole density's basins, so they can differ from all-electron ones. The warm-ups start from neutral atoms' density, which in a charged cell draws a harmless warning from VASP's mixer (BRMIX).", "definitions": "A positive shift is to a higher binding energy. It's that between two peaks of one sample, with one Fermi level, in the limit of few defects. A defect that moves the Fermi level also moves all the peaks together, which isn't counted. A charged defect's own potential is counted, with no screening by free carriers or by a nearby defect of the other sign. The initial-state part is from the Kohn–Sham core level in the ground state, and the screening part is the rest, which is negative where the electrons screen the hole better than at the reference. The final state is the one that an SCF with a closed shell reached, and there are no satellites, widths or intensities. Few atoms lie beside a dilute defect, so a shift doesn't show that its peak could be seen. A small v is a vacancy.", "lab_check": "This method missed its lab check, whose mark was a mean miss of 25%. On 36 shifts of a host's atom with one or two known bonds changed, r²SCAN's mean miss was 0.63 eV, or 56% of the measured shifts' mean size (59% in HSE06 and 52% in PBEsol). Of the 34 that were measured at 0.3 eV or more, it gave 33 the right sign and 1 almost no shift, but it gave the smaller shift of Si–H in silicon the wrong sign. All are lines of O, C, Si, Ge or As, so no metal's line was checked, and none was measured at a lone defect in a bulk crystal. They are of the same bond at a surface, at an interface or in a film, where its strain, screening and charge differ. Our shift was too large in 13 of the 14 where our defect was charged (mostly O–H), and too small in 15 of the 22 where it was neutral. On 6 shifts between two forms of a guest, mostly in heavily doped or implanted samples, r²SCAN's mean miss was 2.55 eV (89%), with every sign right. Most of that miss is from two shifts in SiO₂ between forms of opposite charge, which it made about 2.5 times too large.", "known_error": "In our tests in r²SCAN, a cell about twice as large moved 35 shifts at 16 charged defects by a mean 0.02 eV (1.5% of their mean size) and at most 0.08, and 12 shifts at 6 neutral ones by a mean 0.04 eV (6%) and at most 0.15, at a deep defect in silicon. A cutoff of 600 eV with harder PAW files for the light elements moved 20 shifts by a mean 0.01 eV (0.7%). Like atoms' core levels in the perfect cells differ by up to 0.04 eV, and mostly by under 0.01, so a shift of under 0.1 eV means little. Searching 61 defects again, with three times the random moves, found a lower state at 7 of their 183 stable charges (4%).", "notes": ["In our tests on a few gas molecules, the frozen core of this PAW file for Si made Si 2p shifts about 10% larger than all-electron ΔSCF's in PySCF with bonds to F or Cl, and about 20% with bonds to O."], "lines": [{"line": "F 1s", "atom": "F1", "which": "the defect's own F", "neighbours_in_r²SCAN": "1 Si at 1.77 Å", "Bader_charge_in_r²SCAN_e": -0.89, "against": "the line of F_O(+1) in the same crystal", "shift_eV": {"r²SCAN": -5.85, "HSE06": -5.91, "PBEsol": -5.61}, "agreement_between_methods": "The three methods agree on the sign. They span 0.30 eV, or 5% of their mean size.", "parts_in_r²SCAN_eV": {"initial_state": -5.43, "screening": -0.42}, "alignment_and_images_included_in_r²SCAN_eV": -1.08, "reference_sites_in_r²SCAN": [{"neighbours": "2 Si at 1.79 Å", "Bader_charge_e": -0.92}]}, {"line": "Si 2p", "atom": "Si2", "which": "the Si whose bonds the defect changes most, or one of several such, which is on or near a site of its own, 1.2 Å from the nearest part of the defect", "neighbours_in_r²SCAN": "1 F at 1.77 Å, 3 N at 1.79 to 1.93 Å and 1 Si at 2.44 Å", "Bader_charge_in_r²SCAN_e": 2.55, "against": "the line of Si in the perfect crystal", "shift_eV": {"r²SCAN": -1.27, "HSE06": -1.22, "PBEsol": -1.2}, "agreement_between_methods": "The three methods agree on the sign. They span 0.07 eV, or 6% of their mean size.", "parts_in_r²SCAN_eV": {"initial_state": -0.74, "screening": -0.53}, "alignment_and_images_included_in_r²SCAN_eV": -0.55, "reference_sites_in_r²SCAN": [{"neighbours": "1 O at 1.63 Å and 3 N at 1.72 to 1.73 Å", "Bader_charge_e": 3.13}]}, {"line": "N 1s", "atom": "N10", "which": "of the N at and around the defect, the one with the largest initial-state shift, which is on or near a site of its own, 2.6 Å from the nearest part of the defect", "neighbours_in_r²SCAN": "3 Si at 1.72 to 1.93 Å", "Bader_charge_in_r²SCAN_e": -2.26, "against": "the line of N in the perfect crystal", "shift_eV": {"r²SCAN": -1.46, "HSE06": -1.46, "PBEsol": -1.41}, "agreement_between_methods": "The three methods agree on the sign. They span 0.05 eV, or 3% of their mean size.", "parts_in_r²SCAN_eV": {"initial_state": -0.99, "screening": -0.47}, "alignment_and_images_included_in_r²SCAN_eV": -0.54, "reference_sites_in_r²SCAN": [{"neighbours": "3 Si at 1.72 to 1.73 Å", "Bader_charge_e": -2.31}]}], "structure_in_r²SCAN": {"shape": "One F lies between the sites, with 1 Si at 1.77 Å. A 2-fold site of O is empty, 4.91 Å from the F. A 2-fold site of O is empty, 1.61 Å from the F. The two empty sites are 3.36 Å apart. Of the host's other atoms, these have drawn together: Si–Si from 3.14 to 2.44 Å and Si–Si from 3.14 to 2.59 Å.", "largest_force_eV_per_Å": 0.03, "triplet_above_the_closed_shell_at_this_structure_and_k_point_eV": 3.5, "nearest_and_most_shifted_atoms": {"columns": "atom, x, y and z (Å from the defect's middle), Bader charge (e), and initial-state shift (eV; F 1s, N 1s, O 1s and Si 2p) from its own site in the perfect crystal, or for one of the defect's own atoms from its reference", "rows": ["F1 -0.214 1.679 -1.342 -0.89 -5.43", "Si2 -1.036 0.186 -0.868 +2.55 -0.74", "Si3 1.402 -1.675 1.629 +2.24 -0.60", "Si4 1.392 -0.060 -0.785 +2.15 -1.02", "Si5 -1.188 -1.632 1.581 +2.33 -0.74", "N6 -2.270 1.199 -0.033 -2.28 -0.96", "N7 -2.164 -2.889 2.379 -2.30 -0.39", "N8 2.383 -2.925 2.402 -2.30 -0.34", "N9 2.409 1.196 -0.036 -2.29 -0.57", "N10 -1.647 -1.470 -0.076 -2.26 -0.99", "O11 0.088 3.594 -3.078 -1.63 -0.68", "N12 -1.727 -0.126 -2.492 -2.29 -0.89", "N13 1.953 -0.181 2.400 -2.30 -0.46", "N14 -1.738 -0.162 2.393 -2.30 -0.55", "N15 1.944 -1.558 -0.023 -2.30 -0.69", "N16 -2.454 2.620 -2.492 -2.30 -0.65", "Si17 -1.451 -1.648 -3.222 +3.12 -0.76"]}, "references": {"F_O(+1)": "One F lies on a 2-fold site of O, with 2 Si at 1.79 Å."}, "primitive_cell_Å": ["0.0000 0.0000 4.8559", "4.4423 2.7505 0.0000", "-4.4423 2.7505 0.0000"], "supercell_matrix": [[-2, 2, 1], [-2, -2, -1], [0, -2, 1]], "nearest_image_Å": 13.5}, "run_times": ["r²SCAN relaxation in VASP, with core levels and a triplet's single point, 2 runs (159 to 160 atoms): 799 to 1,041 s each on 16 vCPUs (AMD EPYC).", "r²SCAN relaxation of the perfect cell in VASP, with core levels (160 atoms): 292 s on 16 vCPUs (AMD EPYC).", "r²SCAN single point in VASP, and its Bader charges in critic2, 3 runs (159 to 160 atoms): 292 to 421 s each on 16 vCPUs (AMD EPYC).", "r²SCAN single points without a core hole and with each, in VASP, from a semilocal warm-up, 4 runs (159 to 160 atoms): 512 to 1,069 s each on 16 vCPUs (AMD EPYC).", "HSE06 single point without a core hole, in VASP, from a semilocal warm-up, 3 runs (159 to 160 atoms): 833 to 1,027 s each on 16 vCPUs (AMD EPYC).", "HSE06 single point with a core hole, in VASP, from a semilocal warm-up, 6 runs (159 to 160 atoms): 675 to 1,126 s each on 16 vCPUs (AMD EPYC, Intel Xeon).", "PBEsol single points without a core hole and with each, in VASP, from a semilocal warm-up, 4 runs (159 to 160 atoms): 149 to 645 s each on 16 vCPUs (AMD EPYC).", "PBEsol single point without a core hole, in VASP, from a semilocal warm-up (160 atoms): 70 s on 16 vCPUs (AMD EPYC)."]}